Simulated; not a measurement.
{"material": "β-Ga₂O₃/β-Al₁.₅In₀.₅O₃ on β-Al₁.₅In₀.₅O₃(010)", "family": "junctions of β-Ga₂O₃'s alloys", "design": {"substrate": "beta-Al1.5In0.5O3", "face": "010", "first": "beta-Ga2O3", "second": "beta-Al1.5In0.5O3"}, "junction": "β-Ga₂O₃/β-Al₁.₅In₀.₅O₃ on β-Al₁.₅In₀.₅O₃(010)", "structure": "β-gallia", "substrate": "β-Al₁.₅In₀.₅O₃", "face": "(010)", "method": {"program": "dft", "version": "0.2.0 for most permittivities and relaxations of superlattices", "settings": "PAW at 520 eV. Each layer is relaxed in r²SCAN as a strained bulk crystal. Its band edges are those of a dielectric-dependent hybrid, which is PBE0 with its share of exact exchange set once to the inverse of the layer's electronic permittivity in r²SCAN. r²SCAN adds the shifts from a finer k-mesh and from spin–orbit coupling. The potentials at the atoms of an r²SCAN superlattice line up the two layers, whose middles are held while the interfaces relax, and the barriers are the mean of its two interfaces'."}, "check_against_measurements": {"summary": "The barrier for electrons was compared with 10 measured junctions of β-(Al,Ga)₂O₃ on β-Ga₂O₃ (Bhuiyan et al., 2020, 2021 and 2023; Wakabayashi et al., 2018), each a valence offset from photoemission plus measured gaps, with up to 52% Al, which was rounded to eighths. Its mean error was 0.07 eV in a value and 0.12 eV in a change between two junctions, but nine of the ten come from one laboratory and are uncertain by 0.15 to 0.2 eV, and four are on (100), which isn't offered here since its calculated value depends by up to 0.2 eV on where the alloy's cell is cut. The barrier for holes, on which the type of alignment rests, failed its check, and the face's effect, alloys with In or more Al, other substrates and the gaps are unchecked.", "properties": {"barrier for electrons": {"bar": "met", "least_change_taken_as_resolved": "0.2 eV"}}, "failed": {"barrier for holes": "an error in a change of 0.133 eV, against a bar of 0.06 and 0.125 for predicting no change"}}, "warnings": "An alloy is one small ordered cell, the interfaces are undoped, and the atoms don't vibrate. Whether a layer could be grown, or would relax its strain, separate or take another structure, is untested.", "definitions": "The barrier for electrons is the second layer's conduction edge less the first's, and that for holes is the first's valence edge less the second's. Of the four methods, the last is the result, and the only one that the check against measurements speaks of. The substrate only sets the lattice in the plane. Strain is positive under tension, against a lattice that in an alloy is interpolated linearly between calculated ones.", "barriers_from_the_first_layer_into_the_second_eV": {"r²SCAN": {"electrons": 0.774, "holes": -0.11}, "HSE06": {"electrons": 0.648, "holes": -0.074}, "dielectric-dependent hybrid": {"electrons": 0.811, "holes": 0.249}, "that hybrid with spin–orbit coupling": {"electrons": 0.811, "holes": 0.249}}, "calculated_alignment": "straddling (type I)", "layers": [{"material": "β-Ga₂O₃", "is_an_ordered_model_of_an_alloy": false, "strains_along_the_cell_vectors_in_the_plane_percent": [-0.64, 0.24], "principal_strains_in_the_plane_percent": [-0.87, 0.81], "strain_along_the_growth_percent": -0.07, "mean_bonds_A": {"Ga–O": 1.997, "Ga–O in tetrahedra": 1.843}, "electronic_permittivity_r2scan": 3.77, "share_of_exact_exchange": 0.265, "orbitals_of_the_edges_r2scan": {"valence": {"O 2p": 0.984, "Ga 3d": 0.012}, "conduction": {"O 2s": 0.319, "O 2p": 0.01, "Ga 4s": 0.661, "Ga 4p": 0.01}}, "gap_eV": {"r²SCAN": 3.036, "HSE06": 4.184, "dielectric-dependent hybrid": 5.055, "that hybrid with spin–orbit coupling": 5.055}, "structure_before_relaxing_A": {"symbols": ["O", "O", "O", "O", "O", "O", "O", "O", "O", "O", "O", "O", "Ga", "Ga", "Ga", "Ga", "Ga", "Ga", "Ga", "Ga"], "cell": [[5.772, 0.0, 0.0], [-2.766416, 11.967415, 0.0], [0.0, 0.0, 3.039658]], "positions": [[0.178461, 1.974624, 0.0], [2.771046, 2.070363, 0.0], [0.111262, 5.935838, 0.0], [2.894322, 6.031577, 0.0], [0.234538, 9.897053, 0.0], [2.827123, 9.992792, 0.0], [4.27753, 0.04787, 1.519829], [1.617746, 3.913345, 1.519829], [4.210331, 4.009084, 1.519829], [-1.204747, 7.958331, 1.519829], [1.387838, 8.054071, 1.519829], [-1.271946, 11.919546, 1.519829], [3.019011, 4.068921, 0.0], [-0.013426, 7.898494, 0.0], [1.369781, 1.914786, 1.519829], [1.635803, 10.052629, 1.519829], [4.339763, 1.077067, 0.0], [-1.334178, 10.890348, 0.0], [0.04903, 4.90664, 1.519829], [2.956555, 7.060775, 1.519829]]}, "structure_after_relaxing_A": {"symbols": ["O", "O", "O", "O", "O", "O", "O", "O", "O", "O", "O", "O", "Ga", "Ga", "Ga", "Ga", "Ga", "Ga", "Ga", "Ga"], "cell": [[5.772, 0.0, 0.0], [-2.766416, 11.967415, 0.0], [0.0, 0.0, 3.036928]], "positions": [[0.170144, 1.963477, -0.0], [2.776389, 2.076727, -0.0], [0.103717, 5.949341, -0.0], [2.901867, 6.018075, 0.0], [0.229195, 9.890688, 0.0], [2.83544, 10.003939, -0.0], [4.285075, 0.034367, 1.518464], [1.612403, 3.906981, 1.518464], [4.218648, 4.020231, 1.518464], [-1.213064, 7.947184, 1.518464], [1.393182, 8.060435, 1.518464], [-1.279491, 11.933048, 1.518464], [3.012599, 4.07763, -0.0], [-0.007015, 7.889785, -0.0], [1.376193, 1.906078, 1.518464], [1.629392, 10.061338, 1.518464], [4.343736, 1.067468, -0.0], [-1.338151, 10.899947, -0.0], [0.045057, 4.91624, 1.518464], [2.960528, 7.051176, 1.518464]]}}, {"material": "β-Al₁.₅In₀.₅O₃", "is_an_ordered_model_of_an_alloy": true, "strains_along_the_cell_vectors_in_the_plane_percent": [0.0, 0.0], "principal_strains_in_the_plane_percent": [0.0, 0.0], "strain_along_the_growth_percent": 0.56, "mean_bonds_A": {"In–O": 2.139, "Al–O": 1.97, "Al–O in tetrahedra": 1.774}, "electronic_permittivity_r2scan": 3.22, "share_of_exact_exchange": 0.311, "orbitals_of_the_edges_r2scan": {"valence": {"O 2p": 0.969, "Al 3p": 0.02}, "conduction": {"O 2s": 0.283, "O 2p": 0.092, "In 5s": 0.318, "In 5p": 0.02, "Al 3s": 0.278, "Al 3p": 0.008}}, "gap_eV": {"r²SCAN": 3.7, "HSE06": 4.759, "dielectric-dependent hybrid": 6.114, "that hybrid with spin–orbit coupling": 6.116}, "structure_before_relaxing_A": {"symbols": ["O", "O", "O", "O", "O", "O", "O", "O", "O", "O", "O", "O", "In", "In", "Al", "Al", "Al", "Al", "Al", "Al"], "cell": [[5.772, 0.0, 0.0], [-2.766416, 11.967415, 0.0], [0.0, 0.0, 3.035]], "positions": [[0.178461, 1.974624, 0.0], [2.771046, 2.070363, 0.0], [0.111262, 5.935838, 0.0], [2.894322, 6.031577, 0.0], [0.234538, 9.897053, 0.0], [2.827123, 9.992792, 0.0], [4.27753, 0.04787, 1.5175], [1.617746, 3.913345, 1.5175], [4.210331, 4.009084, 1.5175], [-1.204747, 7.958331, 1.5175], [1.387838, 8.054071, 1.5175], [-1.271946, 11.919546, 1.5175], [3.019011, 4.068921, 0.0], [-0.013426, 7.898494, 0.0], [1.369781, 1.914786, 1.5175], [1.635803, 10.052629, 1.5175], [4.339763, 1.077067, 0.0], [-1.334178, 10.890348, 0.0], [0.04903, 4.90664, 1.5175], [2.956555, 7.060775, 1.5175]]}, "structure_after_relaxing_A": {"symbols": ["O", "O", "O", "O", "O", "O", "O", "O", "O", "O", "O", "O", "In", "In", "Al", "Al", "Al", "Al", "Al", "Al"], "cell": [[5.772, 0.0, 0.0], [-2.766416, 11.967415, 0.0], [0.0, 0.0, 3.051883]], "positions": [[0.159606, 1.759618, -0.0], [2.727518, 1.870152, -0.0], [0.150698, 5.735841, -0.0], [2.854886, 6.231575, 0.0], [0.278066, 10.097264, 0.0], [2.845978, 10.207798, 0.0], [4.290903, 0.097648, 1.525941], [1.429973, 3.713612, 1.525941], [4.318929, 3.988899, 1.525941], [-1.313345, 7.978516, 1.525941], [1.575611, 8.253804, 1.525941], [-1.285319, 11.869767, 1.525941], [2.931809, 4.047219, -0.0], [0.073775, 7.920197, 0.0], [1.31005, 1.743768, 1.525941], [1.695534, 10.223647, 1.525941], [4.320123, 1.000741, -0.0], [-1.314539, 10.966674, 0.0], [0.049051, 4.825105, 1.525941], [2.956533, 7.142311, 1.525941]]}}], "superlattice": {"thicknesses_A": {"β-Al₁.₅In₀.₅O₃": 10.7, "β-Ga₂O₃": 10.6}, "atoms_held": [2, 5, 9, 12, 16, 19, 22, 25, 29, 32, 36, 39, 44, 47, 50, 53, 58, 61, 64, 67, 71, 74, 78, 81, 85, 88, 93, 96, 100, 103, 107, 110, 113, 116, 121, 124, 127, 130, 135, 138], "structure_before_relaxing_A": {"symbols": ["O", "O", "O", "O", "O", "O", "O", "O", "O", "O", "O", "O", "O", "O", "O", "O", "O", "O", "O", "O", "O", "O", "O", "O", "O", "O", "O", "O", "O", "O", "O", "O", "O", "O", "O", "O", "O", "O", "O", "O", "O", "O", "In", "In", "In", "In", "In", "In", "In", "Al", "Al", "Al", "Al", "Al", "Al", "Al", "Al", "Al", "Al", "Al", "Al", "Al", "Al", "Al", "Al", "Al", "Al", "Al", "Al", "Al", "O", "O", "O", "O", "O", "O", "O", "O", "O", "O", "O", "O", "O", "O", "O", "O", "O", "O", "O", "O", "O", "O", "O", "O", "O", "O", "O", "O", "O", "O", "O", "O", "O", "O", "O", "O", "O", "O", "O", "O", "O", "O", "Ga", "Ga", "Ga", "Ga", "Ga", "Ga", "Ga", "Ga", "Ga", "Ga", "Ga", "Ga", "Ga", "Ga", "Ga", "Ga", "Ga", "Ga", "Ga", "Ga", "Ga", "Ga", "Ga", "Ga", "Ga", "Ga", "Ga", "Ga"], "cell": [[5.772, 0.0, 0.0], [-2.766416, 11.967415, 0.0], [0.0, 0.0, 21.310839]], "positions": [[0.159606, 1.759618, 0.0], [0.159606, 1.759618, 3.051883], [0.159606, 1.759618, 6.103766], [0.159606, 1.759618, 9.155649], [2.727518, 1.870152, 3.051883], [2.727518, 1.870152, 6.103766], [2.727518, 1.870152, 9.155649], [0.150698, 5.735841, 0.0], [0.150698, 5.735841, 3.051883], [0.150698, 5.735841, 6.103766], [0.150698, 5.735841, 9.155649], [2.854886, 6.231575, 3.051883], [2.854886, 6.231575, 6.103766], [2.854886, 6.231575, 9.155649], [0.278066, 10.097264, 0.0], [0.278066, 10.097264, 3.051883], [0.278066, 10.097264, 6.103766], [0.278066, 10.097264, 9.155649], [2.845978, 10.207798, 3.051883], [2.845978, 10.207798, 6.103766], [2.845978, 10.207798, 9.155649], [4.290903, 0.097648, 1.525941], [4.290903, 0.097648, 4.577824], [4.290903, 0.097648, 7.629707], [1.429973, 3.713612, 1.525941], [1.429973, 3.713612, 4.577824], [1.429973, 3.713612, 7.629707], [1.429973, 3.713612, 10.68159], [4.318929, 3.988899, 1.525941], [4.318929, 3.988899, 4.577824], [4.318929, 3.988899, 7.629707], [-1.313345, 7.978516, 1.525941], [-1.313345, 7.978516, 4.577824], [-1.313345, 7.978516, 7.629707], [-1.313345, 7.978516, 10.68159], [1.575611, 8.253804, 1.525941], [1.575611, 8.253804, 4.577824], [1.575611, 8.253804, 7.629707], [-1.285319, 11.869767, 1.525941], [-1.285319, 11.869767, 4.577824], [-1.285319, 11.869767, 7.629707], [-1.285319, 11.869767, 10.68159], [2.931809, 4.047219, 0.0], [2.931809, 4.047219, 3.051883], [2.931809, 4.047219, 6.103766], [2.931809, 4.047219, 9.155649], [0.073775, 7.920197, 3.051883], [0.073775, 7.920197, 6.103766], [0.073775, 7.920197, 9.155649], [1.31005, 1.743768, 1.525941], [1.31005, 1.743768, 4.577824], [1.31005, 1.743768, 7.629707], [1.695534, 10.223647, 1.525941], [1.695534, 10.223647, 4.577824], [1.695534, 10.223647, 7.629707], [1.695534, 10.223647, 10.68159], [4.320123, 1.000741, 0.0], [4.320123, 1.000741, 3.051883], [4.320123, 1.000741, 6.103766], [4.320123, 1.000741, 9.155649], [-1.314539, 10.966674, 3.051883], [-1.314539, 10.966674, 6.103766], [-1.314539, 10.966674, 9.155649], [0.049051, 4.825105, 1.525941], [0.049051, 4.825105, 4.577824], [0.049051, 4.825105, 7.629707], [2.956533, 7.142311, 1.525941], [2.956533, 7.142311, 4.577824], [2.956533, 7.142311, 7.629707], [2.956533, 7.142311, 10.68159], [0.170144, 1.963477, 12.200054], [0.170144, 1.963477, 15.236982], [0.170144, 1.963477, 18.27391], [2.776389, 2.076727, 12.200054], [2.776389, 2.076727, 15.236982], [2.776389, 2.076727, 18.27391], [2.776389, 2.076727, 0.0], [0.103717, 5.949341, 12.200054], [0.103717, 5.949341, 15.236982], [0.103717, 5.949341, 18.27391], [2.901867, 6.018075, 12.200054], [2.901867, 6.018075, 15.236982], [2.901867, 6.018075, 18.27391], [2.901867, 6.018075, 0.0], [0.229195, 9.890688, 12.200054], [0.229195, 9.890688, 15.236982], [0.229195, 9.890688, 18.27391], [2.83544, 10.003939, 12.200054], [2.83544, 10.003939, 15.236982], [2.83544, 10.003939, 18.27391], [2.83544, 10.003939, 0.0], [4.285075, 0.034367, 10.68159], [4.285075, 0.034367, 13.718518], [4.285075, 0.034367, 16.755447], [4.285075, 0.034367, 19.792374], [1.612403, 3.906981, 13.718518], [1.612403, 3.906981, 16.755447], [1.612403, 3.906981, 19.792374], [4.218648, 4.020231, 10.68159], [4.218648, 4.020231, 13.718518], [4.218648, 4.020231, 16.755447], [4.218648, 4.020231, 19.792374], [-1.213064, 7.947184, 13.718518], [-1.213064, 7.947184, 16.755447], [-1.213064, 7.947184, 19.792374], [1.393182, 8.060435, 10.68159], [1.393182, 8.060435, 13.718518], [1.393182, 8.060435, 16.755447], [1.393182, 8.060435, 19.792374], [-1.279491, 11.933048, 13.718518], [-1.279491, 11.933048, 16.755447], [-1.279491, 11.933048, 19.792374], [3.012599, 4.07763, 12.200054], [3.012599, 4.07763, 15.236982], [3.012599, 4.07763, 18.27391], [-0.007015, 7.889785, 12.200054], [-0.007015, 7.889785, 15.236982], [-0.007015, 7.889785, 18.27391], [-0.007015, 7.889785, 0.0], [1.376193, 1.906078, 10.68159], [1.376193, 1.906078, 13.718518], [1.376193, 1.906078, 16.755447], [1.376193, 1.906078, 19.792374], [1.629392, 10.061338, 13.718518], [1.629392, 10.061338, 16.755447], [1.629392, 10.061338, 19.792374], [4.343736, 1.067468, 12.200054], [4.343736, 1.067468, 15.236982], [4.343736, 1.067468, 18.27391], [-1.338151, 10.899947, 12.200054], [-1.338151, 10.899947, 15.236982], [-1.338151, 10.899947, 18.27391], [-1.338151, 10.899947, 0.0], [0.045057, 4.91624, 10.68159], [0.045057, 4.91624, 13.718518], [0.045057, 4.91624, 16.755447], [0.045057, 4.91624, 19.792374], [2.960528, 7.051176, 13.718518], [2.960528, 7.051176, 16.755447], [2.960528, 7.051176, 19.792374]]}, "structure_after_relaxing_A": {"symbols": ["O", "O", "O", "O", "O", "O", "O", "O", "O", "O", "O", "O", "O", "O", "O", "O", "O", "O", "O", "O", "O", "O", "O", "O", "O", "O", "O", "O", "O", "O", "O", "O", "O", "O", "O", "O", "O", "O", "O", "O", "O", "O", "In", "In", "In", "In", "In", "In", "In", "Al", "Al", "Al", "Al", "Al", "Al", "Al", "Al", "Al", "Al", "Al", "Al", "Al", "Al", "Al", "Al", "Al", "Al", "Al", "Al", "Al", "O", "O", "O", "O", "O", "O", "O", "O", "O", "O", "O", "O", "O", "O", "O", "O", "O", "O", "O", "O", "O", "O", "O", "O", "O", "O", "O", "O", "O", "O", "O", "O", "O", "O", "O", "O", "O", "O", "O", "O", "O", "O", "Ga", "Ga", "Ga", "Ga", "Ga", "Ga", "Ga", "Ga", "Ga", "Ga", "Ga", "Ga", "Ga", "Ga", "Ga", "Ga", "Ga", "Ga", "Ga", "Ga", "Ga", "Ga", "Ga", "Ga", "Ga", "Ga", "Ga", "Ga"], "cell": [[5.772, 0.0, 0.0], [-2.766416, 11.967415, 0.0], [0.0, 0.0, 21.310839]], "positions": [[0.128957, 1.815178, 0.081281], [0.149302, 1.776704, 3.069613], [0.159606, 1.759618, 6.103766], [0.124116, 1.818418, 9.090635], [2.729474, 1.892064, 3.05793], [2.727518, 1.870152, 6.103766], [2.748999, 1.905222, 9.102526], [0.140295, 5.908125, 0.07162], [0.169676, 5.747098, 3.074014], [0.150698, 5.735841, 6.103766], [0.134336, 5.757809, 9.096502], [2.898553, 6.267036, 3.037652], [2.854886, 6.231575, 6.103766], [2.891587, 6.261471, 9.160846], [0.256022, 9.935047, 0.06288], [0.269676, 10.077716, 3.051599], [0.278066, 10.097264, 6.103766], [0.262612, 10.061021, 9.165377], [2.844743, 10.163679, 3.059031], [2.845978, 10.207798, 6.103766], [2.839963, 10.14828, 9.142488], [4.280146, 0.055985, 1.549708], [4.290903, 0.097648, 4.577824], [4.287186, 0.07356, 7.61882], [1.451846, 3.758016, 1.511212], [1.429973, 3.713612, 4.577824], [1.451263, 3.726215, 7.642739], [1.551258, 3.831536, 10.784469], [4.36346, 4.00636, 1.51859], [4.318929, 3.988899, 4.577824], [4.314988, 3.986844, 7.641439], [-1.247544, 7.966947, 1.386092], [-1.313345, 7.978516, 4.577824], [-1.316996, 8.006196, 7.64087], [-1.283764, 7.932636, 10.839271], [1.51459, 8.192806, 1.461894], [1.575611, 8.253804, 4.577824], [1.554296, 8.245044, 7.642331], [-1.289873, 11.909894, 1.595089], [-1.285319, 11.869767, 4.577824], [-1.290299, 11.871975, 7.629112], [-1.283021, 11.878201, 10.618344], [3.003293, 4.055566, -0.037211], [2.948303, 4.081012, 3.033287], [2.931809, 4.047219, 6.103766], [2.97019, 4.092655, 9.203809], [0.053722, 7.899617, 3.013382], [0.073775, 7.920197, 6.103766], [0.03019, 7.89494, 9.213856], [1.320075, 1.790101, 1.570224], [1.31005, 1.743768, 4.577824], [1.327189, 1.7639, 7.608896], [1.643691, 10.158312, 1.567995], [1.695534, 10.223647, 4.577824], [1.688329, 10.193035, 7.612648], [1.645529, 10.140286, 10.635115], [4.318415, 1.001317, 0.057519], [4.314767, 1.006513, 3.056534], [4.320123, 1.000741, 6.103766], [4.314381, 0.999762, 9.122473], [-1.325623, 10.947906, 3.072441], [-1.314539, 10.966674, 6.103766], [-1.330421, 10.932817, 9.126003], [0.076581, 4.882713, 1.52722], [0.049051, 4.825105, 4.577824], [0.053622, 4.809018, 7.610665], [2.974793, 7.176437, 1.504627], [2.956533, 7.142311, 4.577824], [2.953789, 7.157195, 7.628779], [2.94961, 7.112032, 10.723284], [0.16713, 1.89391, 12.188472], [0.170144, 1.963477, 15.236982], [0.167996, 1.908464, 18.277378], [2.761622, 2.041759, 12.213024], [2.776389, 2.076727, 15.236982], [2.763766, 2.060709, 18.275176], [2.749506, 1.899075, 0.074324], [0.12968, 5.981053, 12.205277], [0.103717, 5.949341, 15.236982], [0.132902, 5.982696, 18.259257], [2.881198, 6.039728, 12.135782], [2.901867, 6.018075, 15.236982], [2.904463, 6.030626, 18.295097], [2.892056, 6.171808, 0.069127], [0.248205, 9.922579, 12.151563], [0.229195, 9.890688, 15.236982], [0.233411, 9.905576, 18.27848], [2.790237, 10.089703, 12.132384], [2.83544, 10.003939, 15.236982], [2.822544, 10.013612, 18.296135], [2.802337, 10.08819, 0.080378], [4.281331, 0.043412, 10.618289], [4.274665, 0.036924, 13.719134], [4.285075, 0.034367, 16.755447], [4.279776, 0.07549, 19.859554], [1.604315, 3.904668, 13.726117], [1.612403, 3.906981, 16.755447], [1.550426, 3.854855, 19.708433], [4.260248, 3.967808, 10.838111], [4.216699, 4.041908, 13.73798], [4.218648, 4.020231, 16.755447], [4.295456, 4.002709, 19.646642], [-1.224429, 7.954132, 13.742526], [-1.213064, 7.947184, 16.755447], [-1.18311, 7.958124, 19.77716], [1.509001, 8.164799, 10.761875], [1.402007, 8.072858, 13.722253], [1.393182, 8.060435, 16.755447], [1.399513, 8.095641, 19.800839], [-1.283082, 11.909188, 13.70738], [-1.279491, 11.933048, 16.755447], [-1.283126, 11.893696, 19.808029], [2.984373, 4.05383, 12.259255], [3.012599, 4.07763, 15.236982], [3.000718, 4.061237, 18.231661], [0.007484, 7.936669, 12.255226], [-0.007015, 7.889785, 15.236982], [0.005667, 7.917671, 18.255392], [0.034198, 7.923822, -0.035551], [1.325974, 1.820554, 10.638484], [1.370906, 1.874049, 13.706291], [1.376193, 1.906078, 16.755447], [1.312769, 1.840786, 19.830875], [1.64281, 10.082723, 13.699481], [1.629392, 10.061338, 16.755447], [1.634332, 10.111269, 19.835357], [4.323635, 1.033877, 12.170372], [4.343736, 1.067468, 15.236982], [4.323526, 1.05154, 18.294066], [-1.341874, 10.897672, 12.168541], [-1.338151, 10.899947, 15.236982], [-1.34411, 10.898228, 18.273509], [-1.334944, 10.910592, 0.053329], [0.038643, 4.893897, 10.727191], [0.045369, 4.927761, 13.715772], [0.045057, 4.91624, 16.755447], [0.060617, 4.966712, 19.780495], [2.960078, 7.032204, 13.697039], [2.960528, 7.051176, 16.755447], [2.974339, 7.101801, 19.796372]]}}, "run_times": ["r²SCAN relaxation of a strained layer in the DFT code, 2 runs (20 atoms): 26 to 37 s each on 16 vCPUs (Intel Xeon).", "r²SCAN bands and permittivity of a strained layer in the DFT code, 2 runs (20 atoms): 83 to 91 s each on 16 vCPUs (AMD EPYC, Intel Xeon).", "r²SCAN, HSE06, dielectric-dependent hybrid and spin–orbit levels of a strained layer in the DFT code, 2 runs (20 atoms): 43 to 59 s each on 16 vCPUs (AMD EPYC).", "r²SCAN relaxation of the superlattice (140 atoms): 160 s on 16 vCPUs (Intel Xeon)."]}